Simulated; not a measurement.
{"formula": "La6In5Sn", "space_group": "Immm", "property": "electric field gradients and quadrupole couplings", "method": {"name": "r²SCAN", "program": "dft", "known_error": "In our tests on 74 crystals, 83 quadrupole couplings of various elements lay typically 10% from the measured ones, and within 25% four times in five, though small ones can be far off."}, "notes": ["Spin–orbit coupling is left out, which can move the gradients at and beside In and Sn. In our tests it moved some heavy elements' by next to nothing, and Bi's in Bi₂Se₃ by over half."], "caution": "Some of these results are doubtful; see the notes after them.", "values": {"sites": null}, "structure": {"cell": {"a": 5.6, "b": 7.869, "c": 16.846}, "sites": [["La", "4g", 0, 0.2543, 0], ["La", "8l", 0, 0.2474, 0.3356], ["In", "2b", 0, 0.5, 0.5], ["In", "4i", 0, 0, 0.1661], ["In", "4j", 0.5, 0, 0.3266], ["Sn", "2c", 0.5, 0.5, 0]], "relaxed_in": "r²SCAN", "starting_structure": "a calculated one from the Alexandria database"}, "ground_state": {"method": "r²SCAN", "program": "dft", "energy_above_hull_meV_per_atom": 50, "magnetic_order": "none"}, "notes_on_the_results": {"notes": ["The gradients are for atoms at rest. Vzz is the tensor's principal value of largest size, in 10²¹ V/m², and η its asymmetry. C_Q is the size of eQVzz/h, for ¹¹⁵In, which has spin 9/2 and Q = +772 mb (Stone, IAEA, INDC(NDS)-0833, 2021). A site's number counts its element's sites in the structure's order. None is given as a value, since a gradient at In didn't settle.", "At In1, Vzz = +3.11 along b and η = 0.58, so ¹¹⁵In has C_Q = 58.1 MHz and its highest NQR line at 9.41 MHz.", "The gradient at In2 didn't settle, since its Vzz of about −0.41 changes by 0.11 on a coarser mesh of k-points.", "At In3, Vzz = +0.94 along c and η = 0.13, so ¹¹⁵In has C_Q = 17.5 MHz and its highest NQR line at 2.92 MHz. A coarser mesh of k-points changes it by 8%.", "By Löwdin's projections, In1's p orbital along the axis of Vzz holds 0.69 electrons, and the two across it 0.73 each on average; In3's p orbital along the axis of Vzz holds 0.72 electrons, and the two across it 0.72 each on average. These counts move charge from anions to cations, so they compare only between sites with like neighbours, and to about 0.03 electron. In our tests an imbalance of under 0.2 electron followed the gradient poorly.", "Vzz at other sites: La1 −1.24, La2 −0.56, Sn +3.09.", "At another element's site that isn't called unsure, a coarser mesh of k-points may change the gradient by up to a quarter, or by 0.04 × 10²¹ V/m² where it is small."]}, "run_times": {"this_property": ["r²SCAN single point with electric field gradients, 2 runs (12 atoms): 10 s (243 k-points) and 27 s (540 k-points) on 16 vCPUs.", "r²SCAN single point (12 atoms, 243 k-points): 14 s on 16 vCPUs (AMD EPYC).", "Together these used 14 vCPU-minutes."]}}